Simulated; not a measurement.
{"formula": "Eu4Ge4O11", "space_group": "Cmm2", "property": "Bader charges", "method": {"name": "r²SCAN, with Bader's analysis of the density", "program": "our DFT code", "known_error": "In our tests on over 100 crystals, our DFT code's and VASP's mean charges of an element differed by 0.01 e in the median, and by about 0.3 e at most, in perchlorates, where our DFT code's match a calculation with all the electrons."}, "notes": ["Sites are numbered by element in the order of the structure's list, and are given only where an element's atoms differ by 0.05 e or more.", "A Bader charge is not an oxidation state: in a salt it's usually smaller, and in an alloy it also counts how the atoms share the space.", "Our own script averages the atoms' charges, and gives any maximum of the density on a bond between two like atoms of a non-metal or metalloid to those atoms.", "Electrons between the atoms, as in an electride, count as an atom's unless the density has a maximum there.", "The remaining notes are on the crystal's structure and ground state.", "r²SCAN puts Eu's filled 4f levels too high, which narrows the gap of a compound of divalent Eu or closes it, and its volume can be 5% too small.", "Without a U, r²SCAN can turn an insulating oxide or halide with moments into a metal.", "r²SCAN can choose the wrong magnetic order in a metal."], "caution": "The crystal's structure or ground state is in some doubt; see the notes after the results.", "structure": {"cell": {"a": 7.37, "b": 7.963, "c": 7.822}, "sites": [["Eu", "4e", 0, 0.2432, 0], ["Eu", "4e", 0, 0.2469, 0.4984], ["Ge", "4d", 0.2514, 0, 0.7494], ["Ge", "4d", 0.2619, 0, 0.2511], ["O", "2a", 0, 0, 0.215], ["O", "2a", 0, 0, 0.8019], ["O", "2b", 0, 0.5, 0.6927], ["O", "4c", 0.25, 0.25, 0.2509], ["O", "4c", 0.25, 0.25, 0.7494], ["O", "4d", 0.2021, 0, 0.5178], ["O", "4d", 0.2936, 0, 0.9828]], "relaxed_in": "r²SCAN", "starting_structure": "a calculated one from the Open Quantum Materials Database"}, "values": {"mean_charges_e": {"Eu": 1.77, "Ge": 2.0, "O": -1.37}, "charges_of_unlike_sites_e": {"Ge1": 2.5, "Ge2": 1.5, "O1": -1.37, "O2": -1.37, "O3": -1.37, "O4": -1.35, "O5": -1.4, "O6": -1.36, "O7": -1.36}, "mean_basin_volumes_Å3": {"Eu": 16.1, "Ge": 9.0, "O": 11.7}}, "ground_state": {"method": "r²SCAN", "program": "our DFT code", "energy_above_hull_meV_per_atom": 149, "magnetic_order": "ferromagnetic", "kind_of_order_is_decided_in_this_method": false}, "notes_on_the_results": {"notes": ["The remaining notes are on the crystal's structure and ground state.", "The crystal's relaxation began in space group P1 with 19 atoms in the primitive cell, and ended within 0.03 Å of the higher symmetry of space group Cmm2.", "The magnetic order is undecided, since the lowest states are too close to rank with confidence."]}, "run_times": {"this_property": ["Our DFT code, r²SCAN single point with Bader charges (19 atoms, 392 k-points, spin-polarised): 13 min on 16 vCPUs (Intel Xeon)."]}}